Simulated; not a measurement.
{"formula": "YOF", "space_group": "R-3m", "property": "a dopant's or impurity's charge states, levels and formation energy", "of": {"defect": "C on F's site"}, "series": ["Guests on F's site in YOF (R-3m)", "C on F's site in different crystals"], "results": {"r²SCAN": {"method": {"name": "r²SCAN supercell at one k-point, searched from several starting structures in PBEsol, corrected for its size, and set against HSE06's band edges, with the energies of the states that are stable or nearly so from a larger supercell of 132 atoms", "program": "VASP 6.6.1 for the supercells and the alignment of the band edges, and our DFT code for the host's permittivities, gap in HSE06 and competing phases, with our own scripts for the search, the relaxations and the size correction", "known_error": "As it's run here, against 16 measured levels of s and p elements on a site (12 in Si or Ge), this method was 0.09 eV off on average, or 7% of the gap (34% at worst), where guessing mid-gap is 31% off. That passed our mark. It gave no value for 2 more. The tests of the method as it's run here weren't blind: the calculation, and our rules for which values count, were refined after results on those cases had been seen, though nothing was fitted to them. Formation energies were checked only for 8 interstitial 3d metals in Si, and were 0.43 eV (16%) from measured ones on average, and mostly too low.", "formation_energies": "They are VASP's, all lowered by 0.07 eV, which is our DFT code's difference from it on single points at a charge of +1, each with its own elements. That is because VASP's PAW files here are lighter. At a charge of +5 the shifted energy still lies about 0.31 eV above our DFT code's."}, "values": {"host_band_gap_in_HSE06_eV": 6.64, "stable_charges": [5, 3, 1, -1, -2, -3], "further_charges_may_be_stable": true, "transition_levels": [{"charges": "+5/+3", "above_valence_band_eV": 2.36, "below_conduction_band_eV": 4.28}, {"charges": "+3/+1", "above_valence_band_eV": 3.13, "below_conduction_band_eV": 3.51}, {"charges": "+1/-1", "above_valence_band_eV": 3.82, "below_conduction_band_eV": 2.82}, {"charges": "-1/-2", "above_valence_band_eV": 4.41, "below_conduction_band_eV": 2.23}, {"charges": "-2/-3", "above_valence_band_eV": 4.93, "below_conduction_band_eV": 1.71}], "formation_energy_with_fermi_level_at_valence_band_top_eV": {"+5": -9.63, "+4": -6.73, "+3": -4.91, "+2": -1.73, "+1": 1.34, "0": 5.35, "-1": 8.99, "-2": 13.4, "-3": 18.34}, "formation_energy_with_fermi_level_in_mid_gap_eV": 4.66, "growth_for_these_energies": {"favours_the_defect": "most", "chemical_potentials_from_elements_at_0_K_eV": {"C": 0.0, "F": -5.77}, "in_equilibrium_with": ["elemental C", "solid Y₄C₇ from the Materials Project", "solid Y₂O₃ from the Materials Project"]}, "unpaired_electrons": {"+5": 0, "+3": 0, "+1": 2, "-1": 2, "-2": 1, "-3": 0}, "capture_of_a_carrier": {"charge_before": 3, "captures": "electron", "zero_phonon_line_eV": 3.46, "relaxation_energy_eV": 1.91, "mean_phonon_energy_meV": null, "huang_rhys_factor": null, "classical_barrier_to_nonradiative_capture_eV": null, "emission_peak_if_radiative_eV": 1.55, "emission_width_at_300_K_eV": null}}, "bader_charges": {"method": "Bader's partition of r²SCAN's density in our DFT code, on VASP's structures and spins, in units of e. They are usually much smaller than formal charges.", "by_the_cell's_charge": {"+5": {"guest": 2.29, "atom_that_it_replaces": -0.85, "nearest_neighbours": [{"element": "O", "count": 3, "mean_charge": -1.3, "in_the_perfect_crystal": -1.44}]}, "+3": {"guest": 1.04, "atom_that_it_replaces": -0.85, "nearest_neighbours": [{"element": "O", "count": 2, "mean_charge": -1.3, "in_the_perfect_crystal": -1.44}]}, "+1": {"guest": -0.18, "atom_that_it_replaces": -0.85, "nearest_neighbours": [{"element": "O", "count": 1, "mean_charge": -1.29, "in_the_perfect_crystal": -1.44}]}, "−1": {"guest": -1.28, "atom_that_it_replaces": -0.85, "nearest_neighbours": [{"element": "Y", "count": 4, "mean_charge": 2.22, "in_the_perfect_crystal": 2.29}, {"element": "O", "count": 3, "mean_charge": -1.43, "in_the_perfect_crystal": -1.44}, {"element": "F", "count": 3, "mean_charge": -0.85, "in_the_perfect_crystal": -0.85}]}, "−2": {"guest": -1.72, "atom_that_it_replaces": -0.85, "nearest_neighbours": [{"element": "Y", "count": 4, "mean_charge": 2.17, "in_the_perfect_crystal": 2.29}, {"element": "F", "count": 1, "mean_charge": -0.86, "in_the_perfect_crystal": -0.85}]}, "−3": {"guest": -2.1, "atom_that_it_replaces": -0.85, "nearest_neighbours": [{"element": "Y", "count": 4, "mean_charge": 2.1, "in_the_perfect_crystal": 2.29}]}}}, "second_code": {"method": "Our DFT code repeated the stable states in r²SCAN as single points on VASP's structures and spins, with its own PAW files and its own energies of the elements. It then searched each for a lower electronic state, with the spin free and the atoms held. The structures, the band edges, any change in a larger supercell and any hydrogen-like estimate are taken from the first calculation, so those aren't checked.", "levels_above_valence_band": {"(+5/+3)": {"VASP_eV": 2.36, "dft_eV": 2.45, "difference_as_percent_of_the_gap": 1.4}, "(+3/+1)": {"VASP_eV": 3.13, "dft_eV": 3.19, "difference_as_percent_of_the_gap": 1.0}, "(+1/−1)": {"VASP_eV": 3.82, "dft_eV": 3.85, "difference_as_percent_of_the_gap": 0.5}, "(−1/−2)": {"VASP_eV": 4.41, "dft_eV": 4.39, "difference_as_percent_of_the_gap": -0.3}, "(−2/−3)": {"VASP_eV": 4.93, "dft_eV": 4.89, "difference_as_percent_of_the_gap": -0.7}}, "formation_energy_from_the_elements_in_mid_gap": {"VASP_eV": 10.51, "dft_eV": 10.43, "difference_as_percent": -0.7}, "search_by_charge": {"+5": "It found no state more than 0.05 eV lower.", "+3": "It found no state more than 0.05 eV lower.", "+1": "It found no state more than 0.05 eV lower.", "−1": "It found no state more than 0.05 eV lower.", "−2": "It found no state more than 0.05 eV lower.", "−3": "It found no state more than 0.05 eV lower."}}, "g0w0": {"method": "Our DFT code ran G₀W₀ from r²SCAN, without spin–orbit coupling, on the host's own cell, with a k-mesh of 8×8×4, and on the defect's closed shells, with the supercell's 66 sites and one k-point. A closed shell's quasiparticle gives the level with the atoms held, and our own code corrects that for the cell's size, taking its charge as a point. VASP's energy of the relaxation that follows is added where an electron leaves, and subtracted where one arrives. A level that takes several electrons at once is the mean of its steps. These levels weren't converged in the cell's size or checked against measurements, and a d or f level can depend strongly on the functional from which G₀W₀ starts.", "host's_gap_eV": 7.62, "levels": {"(+5/+3)": {"r²SCAN's_level_as_percent_of_HSE06's_gap": 36, "G₀W₀'s_level_above_its_valence_band_eV": 2.7, "as_percent_of_its_gap": 35, "steps": [{"from_charge": 5, "to_charge": 4, "G₀W₀'s_level_with_the_atoms_held_eV": 5.57, "r²SCAN's_relaxation_energy_eV": 2.17, "change_in_a_larger_supercell_eV": 0.15}, {"from_charge": 3, "to_charge": 4, "G₀W₀'s_level_with_the_atoms_held_eV": -0.21, "r²SCAN's_relaxation_energy_eV": 1.76, "change_in_a_larger_supercell_eV": 0.3}]}, "(−2/−3)": {"r²SCAN's_level_as_percent_of_HSE06's_gap": 74, "G₀W₀'s_level_above_its_valence_band_eV": 5.42, "as_percent_of_its_gap": 71, "steps": [{"from_charge": -3, "to_charge": -2, "G₀W₀'s_level_with_the_atoms_held_eV": 4.4, "r²SCAN's_relaxation_energy_eV": 1.02, "change_in_a_larger_supercell_eV": -0.01}]}}}}, "HSE06": {"method": {"name": "HSE06 supercell at one k-point, with the atoms relaxed from where r²SCAN left them after a search in PBEsol, and corrected for its size, with r²SCAN's changes of energy in a larger supercell of 132 atoms", "program": "Our DFT code, after the semilocal runs in VASP 6.6.1, with our own scripts for the search, the relaxations and the size correction", "known_error": "As it's run here, against 18 measured levels of s and p elements on a site (13 in Si or Ge), this method was 0.08 eV off on average, or 9% of the gap (36% at worst), and mostly too high, where guessing mid-gap is 32% off. That passed our mark. The tests of the method as it's run here weren't blind: the calculation, and our rules for which values count, were refined after results on those cases had been seen, though nothing was fitted to them."}, "values": {"host_band_gap_eV": 6.64, "stable_charges": [5, 3, 1, -1, -2, -3], "further_charges_may_be_stable": true, "transition_levels": [{"charges": "+5/+3", "above_valence_band_eV": 2.65, "below_conduction_band_eV": 3.99}, {"charges": "+3/+1", "above_valence_band_eV": 3.41, "below_conduction_band_eV": 3.23}, {"charges": "+1/-1", "above_valence_band_eV": 3.96, "below_conduction_band_eV": 2.68}, {"charges": "-1/-2", "above_valence_band_eV": 4.45, "below_conduction_band_eV": 2.19}, {"charges": "-2/-3", "above_valence_band_eV": 4.93, "below_conduction_band_eV": 1.71}]}}, "DD-RSH-CAM": {"method": {"name": "DD-RSH-CAM supercell at one k-point, with the atoms relaxed from where r²SCAN left them after a search in PBEsol, and corrected for its size, with r²SCAN's changes of energy in a larger supercell of 132 atoms", "program": "Our DFT code, after the semilocal runs in VASP 6.6.1, with our own scripts for the search, the relaxations and the size correction", "known_error": "As it's run here, against 16 measured levels of s and p elements on a site (13 in Si or Ge), this method was 0.10 eV off on average, or 10% of the gap (42% at worst), and mostly too high, where guessing mid-gap is 31% off. That passed our mark. It gave no value for 2 more. The tests of the method as it's run here weren't blind: the calculation, and our rules for which values count, were refined after results on those cases had been seen, though nothing was fitted to them."}, "values": {"host_band_gap_eV": 8.52, "stable_charges": [5, 3, 1, -1, -2, -3], "transition_levels": [{"charges": "+5/+3", "above_valence_band_eV": 4.0, "below_conduction_band_eV": 4.52}, {"charges": "+3/+1", "above_valence_band_eV": 4.7, "below_conduction_band_eV": 3.83}, {"charges": "+1/-1", "above_valence_band_eV": 5.23, "below_conduction_band_eV": 3.3}, {"charges": "-1/-2", "above_valence_band_eV": 5.79, "below_conduction_band_eV": 2.74}, {"charges": "-2/-3", "above_valence_band_eV": 6.27, "below_conduction_band_eV": 2.25}]}}}, "agreement": "The functionals r²SCAN, HSE06 and DD-RSH-CAM agree that this defect can turn positive (a donor level) or negative (an acceptor level), and that it is stable at a charge of +5, +3, +1, −1, −2 and −3. A level counts here however deep it is, and needn't dope the crystal. Further charges may be stable in r²SCAN and HSE06. Of the levels that can be compared, (+5/+3) differs most: r²SCAN, HSE06 and DD-RSH-CAM put it 36%, 40% and 47% of the way up their gaps, and differ by 11% of the gap. These results aren't independent: the hybrids start from r²SCAN's structures and spins, or from each other's, and try no other charge, and r²SCAN takes HSE06's band edges.", "formation_energy_from_the_elements_in_mid_gap": {"about": "The guest comes from its element at 0 K, and any atom that it replaces returns to its own, so no compound limits their chemical potentials. The Fermi level is in the middle of HSE06's gap, and each method has its own lowest charge there. The elements have r²SCAN's structures and magnetic orders in each method, but for weak moments and moves worth under 0.05 eV, and any change that r²SCAN found in a larger supercell is added in each. Unless it's noted otherwise, the r²SCAN and rev-vdW-DF2 values are VASP's, shifted by our DFT code's difference from it on single points in r²SCAN. The HSE06 value comes from the same code and supercells as its levels, with no dispersion forces. The rev-vdW-DF2 value comes from single points in VASP on r²SCAN's structures and spins, at each charge within 0.5 eV of the lowest in r²SCAN. HSE06's and rev-vdW-DF2's formation energies haven't been checked against measurements. The charge in mid-gap is +1 in r²SCAN, +3 in HSE06, +1 in rev-vdW-DF2.", "r²SCAN": {"program": "VASP, shifted towards our DFT code", "charge": 1, "energy_eV": 10.43}, "HSE06": {"program": "our DFT code", "charge": 3, "energy_eV": 10.07, "by_charge_with_fermi_level_at_valence_band_top_eV": {"+5": -5.19, "+3": 0.11, "+1": 6.93, "−1": 14.85, "−2": 19.3, "−3": 24.23}}, "rev-vdW-DF2": {"program": "VASP, shifted towards our DFT code", "charge": 1, "energy_eV": 10.38}, "agreement": {"on_the_sign": "they agree", "spread_eV": 0.36, "spread_as_percent_of_the_mean_size": 3}}, "explaining_quantities": {"about": "These are for the first supercell, and the charges that came out stable, except those whose energy is only an estimate. Each functional relaxes from the last one's structure, and stops once it's predicted to gain under 8 meV more (16 in r²SCAN, after its first step), so distances may be a few hundredths of an Å off its own minimum, or still the last one's. One k-point can split bonds that should be equal, by as much as 6% for a soft centre in a narrow gap, and so a splitting of that size doesn't show a real distortion. A guest's move off its site may be false too. Orbitals are Kohn–Sham ones at the supercell's one k-point, which misses the band edges, and count from that functional's own valence-band top with no correction for the cell's charge, so they aren't transition levels. The nearest atoms needn't all be bonded.", "host_band_edges_on_r²SCAN's_structure_with_the_mean_potentials_aligned": {"r²SCAN": {"valence_band_top_eV": 0.0, "conduction_band_bottom_eV": 5.5}, "HSE06": {"valence_band_top_eV": -0.74, "conduction_band_bottom_eV": 5.89}}, "host_static_permittivity_in_r²SCAN_principal_values": [11.8, 12.6, 12.6], "r²SCAN": {"moments_and_shares": "within VASP's atomic spheres", "nearest_atoms_of_the_replaced_atom_Å": {"Y": [2.42, 2.43, 2.43, 2.43], "F": [2.58, 2.58, 2.58], "O": [2.72, 2.72, 2.72]}, "by_charge": {"+5": {"nearest_atoms_Å": {"O": [1.29, 1.29, 1.3, 2.95, 2.97, 3.01], "Y": [2.64, 2.65, 2.66], "F": [3.23]}, "guest_off_its_site_Å": 1.26, "largest_move_of_a_host_atom_Å": 0.99, "the_cell's_moment_μB": 0, "highest_filled_orbital": {"eV": -0.04, "percent_on_the_guest": 0}, "lowest_empty_orbital": {"eV": 4.59, "percent_on_the_guest": 43}}, "+3": {"nearest_atoms_Å": {"O": [1.32, 1.33, 2.71], "Y": [2.52, 2.57, 2.65, 2.79], "F": [2.7, 2.93, 2.99]}, "guest_off_its_site_Å": 0.45, "largest_move_of_a_host_atom_Å": 1.25, "the_cell's_moment_μB": 0, "highest_filled_orbital": {"eV": 0.7, "percent_on_the_guest": 28}, "lowest_empty_orbital": {"eV": 4.11, "percent_on_the_guest": 40}}, "+1": {"nearest_atoms_Å": {"O": [1.37, 2.95, 2.97], "Y": [2.39, 2.4, 2.63, 2.86], "F": [2.65, 2.65, 3.07]}, "guest_off_its_site_Å": 0.65, "largest_move_of_a_host_atom_Å": 0.75, "the_cell's_moment_μB": 2, "moment_on_the_guest_μB": 0.73, "highest_filled_orbital": {"eV": 2.42, "percent_on_the_guest": 44}, "lowest_empty_orbital": {"eV": 4.06, "percent_on_the_guest": 34}}, "-1": {"no_atom_moved_in_this_functional": true, "nearest_atoms_Å": {"Y": [2.38, 2.38, 2.39, 2.4], "F": [2.67, 2.72, 2.73], "O": [2.78, 2.82, 2.82]}, "guest_off_its_site_Å": 0.01, "largest_move_of_a_host_atom_Å": 0.15, "the_cell's_moment_μB": 2, "moment_on_the_guest_μB": 0.78, "highest_filled_orbital": {"eV": 2.55, "percent_on_the_guest": 41}, "lowest_empty_orbital": {"eV": 3.81, "percent_on_the_guest": 37}}, "-2": {"no_atom_moved_in_this_functional": true, "nearest_atoms_Å": {"Y": [2.26, 2.29, 2.29, 2.31], "F": [2.7, 2.8, 2.81], "O": [2.77, 2.87, 2.87]}, "guest_off_its_site_Å": 0.03, "largest_move_of_a_host_atom_Å": 0.21, "the_cell's_moment_μB": 1, "moment_on_the_guest_μB": 0.37, "highest_filled_orbital": {"eV": 2.85, "percent_on_the_guest": 38}, "lowest_empty_orbital": {"eV": 4.01, "percent_on_the_guest": 32}}, "-3": {"nearest_atoms_Å": {"Y": [2.21, 2.21, 2.21, 2.21], "F": [2.78, 2.82, 2.84], "O": [2.85, 2.88, 2.88]}, "guest_off_its_site_Å": 0.04, "largest_move_of_a_host_atom_Å": 0.24, "the_cell's_moment_μB": 0, "highest_filled_orbital": {"eV": 3.13, "percent_on_the_guest": 34}, "lowest_empty_orbital": {"eV": 5.76, "percent_on_the_guest": 0}}}}, "HSE06": {"moments_and_shares": "Hirshfeld's and Voronoi's, in our DFT code", "nearest_atoms_of_the_replaced_atom_Å": {"Y": [2.43, 2.43, 2.43, 2.43], "F": [2.59, 2.59, 2.59], "O": [2.72, 2.72, 2.72]}, "by_charge": {"+5": {"nearest_atoms_Å": {"O": [1.28, 1.29, 1.29, 2.95, 2.97, 3.01], "Y": [2.63, 2.64, 2.65], "F": [3.23]}, "guest_off_its_site_Å": 1.26, "largest_move_of_a_host_atom_Å": 1.0, "the_cell's_moment_μB": 0, "highest_filled_orbital": {"eV": -0.07, "percent_on_the_guest": 0}, "lowest_empty_orbital": {"eV": 6.05, "percent_on_the_guest": 37}}, "+3": {"nearest_atoms_Å": {"O": [1.31, 1.32, 2.72], "Y": [2.52, 2.56, 2.65, 2.81], "F": [2.71, 2.94, 3.0]}, "guest_off_its_site_Å": 0.45, "largest_move_of_a_host_atom_Å": 1.26, "the_cell's_moment_μB": 0, "highest_filled_orbital": {"eV": 0.83, "percent_on_the_guest": 40}, "lowest_empty_orbital": {"eV": 5.46, "percent_on_the_guest": 46}}, "+1": {"nearest_atoms_Å": {"O": [1.36, 2.95, 2.97], "Y": [2.39, 2.39, 2.65, 2.84], "F": [2.67, 2.67, 3.06]}, "guest_off_its_site_Å": 0.64, "largest_move_of_a_host_atom_Å": 0.76, "the_cell's_moment_μB": 2, "moment_on_the_guest_μB": 1.07, "highest_filled_orbital": {"eV": 2.62, "percent_on_the_guest": 56}, "lowest_empty_orbital": {"eV": 5.14, "percent_on_the_guest": 50}}, "-1": {"no_atom_moved_in_this_functional": true, "nearest_atoms_Å": {"Y": [2.38, 2.38, 2.39, 2.41], "F": [2.67, 2.72, 2.74], "O": [2.78, 2.82, 2.83]}, "guest_off_its_site_Å": 0.01, "largest_move_of_a_host_atom_Å": 0.15, "the_cell's_moment_μB": 2, "moment_on_the_guest_μB": 1.26, "highest_filled_orbital": {"eV": 2.81, "percent_on_the_guest": 63}, "lowest_empty_orbital": {"eV": 4.98, "percent_on_the_guest": 58}}, "-2": {"nearest_atoms_Å": {"Y": [2.26, 2.29, 2.29, 2.32], "F": [2.71, 2.81, 2.83], "O": [2.78, 2.88, 2.88]}, "guest_off_its_site_Å": 0.03, "largest_move_of_a_host_atom_Å": 0.22, "the_cell's_moment_μB": 1, "moment_on_the_guest_μB": 0.59, "highest_filled_orbital": {"eV": 3.13, "percent_on_the_guest": 62}, "lowest_empty_orbital": {"eV": 5.08, "percent_on_the_guest": 54}}, "-3": {"nearest_atoms_Å": {"Y": [2.2, 2.2, 2.21, 2.21], "F": [2.79, 2.84, 2.85], "O": [2.85, 2.88, 2.88]}, "guest_off_its_site_Å": 0.03, "largest_move_of_a_host_atom_Å": 0.26, "the_cell's_moment_μB": 0, "highest_filled_orbital": {"eV": 3.43, "percent_on_the_guest": 59}, "lowest_empty_orbital": {"eV": 6.88, "percent_on_the_guest": 1}}}}, "DD-RSH-CAM": {"moments_and_shares": "Hirshfeld's and Voronoi's, in our DFT code", "nearest_atoms_of_the_replaced_atom_Å": {"Y": [2.43, 2.43, 2.43, 2.43], "F": [2.59, 2.59, 2.59], "O": [2.72, 2.72, 2.72]}, "by_charge": {"+5": {"nearest_atoms_Å": {"O": [1.26, 1.26, 1.27, 2.96, 2.98, 3.02], "Y": [2.63, 2.64, 2.65], "F": [3.24]}, "guest_off_its_site_Å": 1.25, "largest_move_of_a_host_atom_Å": 1.02, "the_cell's_moment_μB": 0, "highest_filled_orbital": {"eV": -0.08, "percent_on_the_guest": 0}, "lowest_empty_orbital": {"eV": 8.29, "percent_on_the_guest": 21}}, "+3": {"nearest_atoms_Å": {"O": [1.28, 1.29, 2.74], "Y": [2.53, 2.56, 2.66, 2.79], "F": [2.72, 2.94, 3.01]}, "guest_off_its_site_Å": 0.42, "largest_move_of_a_host_atom_Å": 1.3, "the_cell's_moment_μB": 0, "highest_filled_orbital": {"eV": 1.13, "percent_on_the_guest": 44}, "lowest_empty_orbital": {"eV": 7.72, "percent_on_the_guest": 44}}, "+1": {"nearest_atoms_Å": {"O": [1.33, 2.94, 2.96], "Y": [2.41, 2.41, 2.62, 2.79], "F": [2.68, 2.69, 3.01]}, "guest_off_its_site_Å": 0.58, "largest_move_of_a_host_atom_Å": 0.86, "the_cell's_moment_μB": 2, "moment_on_the_guest_μB": 1.08, "highest_filled_orbital": {"eV": 2.95, "percent_on_the_guest": 58}, "lowest_empty_orbital": {"eV": 7.29, "percent_on_the_guest": 47}}, "-1": {"nearest_atoms_Å": {"Y": [2.4, 2.4, 2.42, 2.43], "F": [2.68, 2.72, 2.74], "O": [2.79, 2.83, 2.84]}, "guest_off_its_site_Å": 0.01, "largest_move_of_a_host_atom_Å": 0.16, "the_cell's_moment_μB": 2, "moment_on_the_guest_μB": 1.3, "highest_filled_orbital": {"eV": 3.33, "percent_on_the_guest": 65}, "lowest_empty_orbital": {"eV": 7.12, "percent_on_the_guest": 56}}, "-2": {"nearest_atoms_Å": {"Y": [2.27, 2.3, 2.31, 2.33], "F": [2.71, 2.82, 2.83], "O": [2.79, 2.88, 2.88]}, "guest_off_its_site_Å": 0.02, "largest_move_of_a_host_atom_Å": 0.23, "the_cell's_moment_μB": 1, "moment_on_the_guest_μB": 0.61, "highest_filled_orbital": {"eV": 3.66, "percent_on_the_guest": 63}, "lowest_empty_orbital": {"eV": 7.17, "percent_on_the_guest": 52}}, "-3": {"nearest_atoms_Å": {"Y": [2.21, 2.21, 2.21, 2.21], "F": [2.8, 2.85, 2.86], "O": [2.86, 2.89, 2.89]}, "guest_off_its_site_Å": 0.03, "largest_move_of_a_host_atom_Å": 0.26, "the_cell's_moment_μB": 0, "highest_filled_orbital": {"eV": 3.94, "percent_on_the_guest": 60}, "lowest_empty_orbital": {"eV": 8.77, "percent_on_the_guest": 1}}}}}, "structure": {"host": {"relaxed_in": "r²SCAN", "relaxed_by": "our DFT code", "cell": {"a": 3.796, "c": 18.899}, "sites": [["Y", "6c", 0, 0, 0.2415], ["O", "6c", 0, 0, 0.1213], ["F", "6c", 0, 0, 0.3695]], "starting_structure": "a measured one from the Crystallography Open Database"}, "defect_in_r²SCAN": {"supercell_vectors_Å": [[7.592, -6.575, 0.0], [-7.592, -2.192, 6.3], [-1.898, -7.671, -6.3]], "the_16_nearest_atoms_from_the_guest_by_charge_Å": {"+5": [["O", 0.02, -1.29, -0.02], ["O", -1.12, 0.64, -0.02], ["O", 1.12, 0.66, -0.02], ["Y", 2.29, -1.29, -0.28], ["Y", -2.26, -1.35, -0.28], ["Y", -0.01, 2.64, -0.34], ["O", 0.01, 2.23, 1.93], ["O", -1.9, -1.16, 1.97], ["O", 1.97, -1.15, 1.97], ["F", -1.75, -1.07, -2.49], ["F", 1.81, -1.07, -2.5], ["Y", -1.82, 1.06, 2.69], ["Y", 1.87, 1.05, 2.7], ["F", 0.06, 2.25, -2.62], ["Y", 0.03, -2.19, 2.74], ["F", 0.01, 0.0, 3.61]], "+3": [["O", -0.12, -1.25, 0.39], ["O", 1.01, 0.64, 0.58], ["Y", -0.4, 2.43, 0.56], ["Y", 2.11, -1.33, 0.63], ["Y", -2.37, -1.04, 0.58], ["F", 1.77, -1.15, -1.69], ["O", -2.16, 1.13, 1.19], ["Y", -0.24, 0.02, -2.78], ["F", -2.11, -1.07, -1.74], ["F", -0.2, 2.37, -1.81], ["O", 1.71, -1.15, 2.82], ["O", -0.12, 2.19, 2.81], ["F", 3.59, 0.07, -0.24], ["F", 1.71, 3.19, -0.25], ["O", -2.01, -1.16, 2.81], ["F", 1.61, -3.31, -0.18]], "+1": [["O", -0.94, 0.54, 0.85], ["Y", 0.74, 2.12, 0.82], ["Y", -1.47, -1.69, 0.84], ["Y", 0.52, -0.28, -2.56], ["F", 0.62, 2.03, -1.59], ["F", -1.48, -1.54, -1.58], ["Y", 2.36, -1.36, 0.86], ["O", 0.51, -2.56, 1.39], ["O", 2.47, 0.84, 1.4], ["F", 2.34, -1.33, -1.47], ["F", -3.26, -0.34, -0.11], ["F", -1.34, 2.99, -0.12], ["O", -1.37, 0.78, -3.13], ["O", 0.47, 1.88, 3.05], ["O", -1.41, -1.37, 3.08], ["Y", -3.32, 1.93, 0.75]], "-1": [["Y", 1.86, -1.05, 1.05], ["Y", -1.86, -1.05, 1.06], ["Y", 0.0, 2.14, 1.07], ["Y", 0.01, -0.01, -2.4], ["F", 0.0, 2.27, -1.41], ["F", -1.99, -1.15, -1.44], ["F", 2.02, -1.15, -1.44], ["O", 0.0, -2.24, 1.63], ["O", 1.97, 1.15, 1.65], ["O", -1.98, 1.15, 1.65], ["O", -1.89, 1.09, -2.99], ["O", 0.01, -2.19, -2.99], ["O", 1.9, 1.1, -2.98], ["F", 1.88, -3.29, -0.01], ["F", -3.8, 0.01, -0.01], ["F", -1.9, -3.29, 0.0]], "-2": [["Y", 0.0, 2.03, 0.99], ["Y", -1.81, -1.0, 0.97], ["Y", 1.82, -1.0, 0.98], ["Y", 0.02, -0.03, -2.31], ["F", 0.01, 2.28, -1.44], ["O", 0.0, -2.26, 1.6], ["F", -2.03, -1.22, -1.49], ["F", 2.07, -1.19, -1.48], ["O", 2.02, 1.16, 1.67], ["O", -2.02, 1.16, 1.67], ["O", -1.89, 1.08, -2.99], ["O", 1.91, 1.09, -2.99], ["O", 0.02, -2.22, -2.99], ["F", -1.88, 3.28, -0.04], ["F", -3.8, 0.0, -0.04], ["F", 1.93, 3.28, -0.03]], "-3": [["Y", -1.74, -1.0, 0.91], ["Y", 1.74, -1.0, 0.91], ["Y", 0.0, 2.01, 0.92], ["Y", 0.02, -0.02, -2.21], ["F", 0.01, 2.36, -1.48], ["F", -2.05, -1.22, -1.51], ["F", 2.09, -1.19, -1.51], ["O", 0.0, -2.32, 1.66], ["O", 2.03, 1.18, 1.67], ["O", -2.03, 1.18, 1.67], ["O", -1.9, 1.09, -3.0], ["O", 1.93, 1.11, -3.0], ["O", 0.02, -2.23, -3.0], ["F", -1.9, 3.29, -0.06], ["F", 1.86, -3.31, -0.07], ["F", -3.81, 0.01, -0.06]]}}}, "notes": {"on all the methods": ["Charges from +5 to −3 were calculated, in a supercell of 66 atoms whose images lie 10.0 Å apart. There, at one mean-value k-point, away from Γ, VASP relaxed 129 defect structures with PBEsol, and then, with r²SCAN, the best at each charge that the defect held. A relaxation stops, often at its first step in the second functional, once it is predicted to gain under 4 meV more in the first or 8 meV in the second (16 after its first step), and that gain is counted. One that runs out of steps may have up to 50 meV left. The size correction (after Kumagai and Oba) uses a static permittivity of 11.8 to 12.6 by axis. Of the structures in PBEsol, 72 began from random distortions, at charges of +5, +3, +2, +1, 0, −1, −2 and −3, and six of these came to no usable end. Where PBEsol left other forms near the best there, the lowest few were relaxed in r²SCAN too. Last, 15 in PBEsol began from the best structure of a nearby charge. That stage found no clearly lower state that is counted. Since the first supercell's size can decide between close structures, two more of them, at a charge of +1, were relaxed in r²SCAN in a larger one too. No clearly lower state came of that.", "Only the nearest neighbours are listed, so longer bonds may be left out.", "Every value leaves out spin–orbit coupling, which in r²SCAN hardly changes the host's gap.", "The host was relaxed with its symmetry kept. On a coarser k-mesh that both codes took, VASP's gap with the supercell's PAW files differs from our DFT code's in HSE06 by −0.002 eV (+0.0%), and in DD-RSH-CAM by +0.013 eV (+0.2%).", "DD-RSH-CAM's share of exact exchange comes from the electronic permittivity in r²SCAN, and wasn't made self-consistent. Fitted to the screening in the random-phase approximation on r²SCAN's bands, its inverse range is 1.47 Å⁻¹.", "The search can still miss a lower structure. In 91 settled defects of a random sample, twelve further random starting structures at each charge that they held lowered the least energy at some Fermi level by over 0.1 eV in 11, in r²SCAN's first supercell. The median of those falls was 0.4 eV (17% of the gap), and the largest 1.9 eV. Counting unstable charges too, 27 of 424 states fell by over 0.1 eV. This record's values include no such further random structures.", "To scale any error here, 0.1 eV is 1.5% of this crystal's gap in HSE06. The tests and other runs of ours that the methods' notes cite mostly used earlier builds of the programs."], "on r²SCAN": ["Aligned by the mean electrostatic potential, HSE06's valence-band top lies 0.74 eV below r²SCAN's, and its conduction-band bottom 0.39 eV above r²SCAN's, whose gap is 5.50 eV with the supercell's settings. Unless it is said below, a deep level stays put while those edges move, so its depth changes by that edge's shift.", "With r²SCAN, VASP also relaxed the states that are stable or nearly so in a larger supercell, of 132 atoms whose images lie 12.8 Å apart, and corrected them likewise. That changed their energies by −0.55 eV at +5, −0.40 eV at +4, −0.10 eV at +3, −0.07 eV at +2, +0.01 eV at +1, 0.00 eV at 0, 0.00 eV at −1, +0.01 eV at −2 and +0.01 eV at −3. The results include those changes, while the structures and the relaxation that follows a capture are the first cell's. Any other charge takes the change of the nearest one that was repeated. Counting from the valence-band top, the first cell alone gave (+5/+3) at 2.13 eV; (+3/+1) at 3.07 eV; (+1/−1) at 3.83 eV; (−1/−2) at 4.40 eV; (−2/−3) at 4.94 eV. A still larger cell might move (+5/+3) by up to as much again, either way.", "The level (+5/+3) takes more than one electron at once (negative U), and there the charge +4 lies 0.54 eV higher. The level (+3/+1) takes more than one electron at once, but there the charge +2 lies 0.05 eV higher, so near that a negative U isn't shown. The level (+1/−1) takes more than one electron at once (negative U), and there the charge 0 lies 0.18 eV higher.", "At a charge of −3, it has 4 Y at 2.21 Å, 1 F at 2.78 Å and 3 O at 2.85 to 2.88 Å, where F had 4 Y at 2.43 Å, 3 F at 2.58 Å and 3 O at 2.72 Å (of which 2 F are now 2.83 Å away). At a charge of −2, with one unpaired electron and 53% of the atoms' spin on one C, it has 4 Y at 2.26 to 2.31 Å, 1 F at 2.70 Å and 3 O at 2.77 to 2.87 Å, where F had 4 Y at 2.43 Å, 3 F at 2.58 Å and 3 O at 2.72 Å (of which 2 F are now 2.81 Å away). At a charge of −1, with two unpaired electrons and 59% of the atoms' spin on one C, it has 4 Y at 2.39 Å, 3 F at 2.67 to 2.73 Å and 3 O at 2.78 to 2.82 Å, where F had 4 Y at 2.43 Å, 3 F at 2.58 Å and 3 O at 2.72 Å. At a charge of +1, with two unpaired electrons and 54% of the atoms' spin on one C, it has 1 O at 1.37 Å, 2 Y at 2.40 Å and 2 F at 2.65 Å, where F had 4 Y at 2.43 Å, 3 F at 2.58 Å and 3 O at 2.72 Å (of which 2 Y are now 2.63 to 2.86 Å away, 2 O are now 2.96 Å away and 1 F is now 3.07 Å away), and lies 0.6 Å off the site, and one O atom has moved 0.8 Å towards the defect's site. At a charge of +3, it has 3 O at 1.32 to 2.71 Å, 2 Y at 2.52 to 2.57 Å and 1 F at 2.70 Å, where F had 4 Y at 2.43 Å, 3 F at 2.58 Å and 3 O at 2.72 Å (of which 2 Y are now 2.65 to 2.79 Å away and 2 F are now 2.93 to 2.99 Å away), and lies 0.4 Å off the site, and 2 O atoms have moved 1.0 to 1.2 Å towards the defect's site.", "At a charge of +3 the defect can capture an electron from the conduction-band bottom, which frees 3.46 eV. The atoms then move, by 7.7 amu^½ Å in mass-weighted distance, and give 1.91 eV to phonons, so the emission peaks at 1.55 eV. Of that relaxation, 0.31 eV is the correction for the cell's size, mostly for the ions' polarisation beyond it. The motion and its forces are only those within the cell. Any error in HSE06's gap passes into these energies. So this capture's relaxation probably includes a step from one well to another, which one pair of parabolas doesn't describe, and no phonon energy, Huang–Rhys factor, barrier or width is given. This capture is at the level (+3/+2), 3.18 eV above the valence-band top and 3.46 eV below the conduction-band bottom. That isn't among the levels above, since the state at a charge of +2 misses being stable by 0.05 eV where it comes nearest. In that state, with one unpaired electron and 53% of the atoms' spin on one C, it has 3 O at 1.25 to 2.82 Å, 2 Y at 2.46 Å and 2 F at 2.62 Å, where F had 4 Y at 2.43 Å, 3 F at 2.58 Å and 3 O at 2.72 Å (of which 2 Y are now 2.78 to 2.85 Å away and 1 F is now 3.01 Å away), and lies 0.6 Å off the site, and one O atom has moved 0.9 Å towards the defect's site. The electron is taken from its band's edge, though by this method it first traps itself in this crystal, by perhaps 0.66 eV, which would lower the zero-phonon line by as much. In our tests of an earlier version of this method in GaN, emission peaks were 0.15 to 0.9 eV too low, or 4 to 26% of its gap.", "At a charge of +5 the correction for the cell's size is 3.7 eV. It takes the charge as a point, and hasn't been tested here at so high a charge, so what rests on that state is less sure than usual.", "F₂ and O₂ are taken as no richer than at 1000 K and 1 bar, and all else is at 0 K. With the Fermi level less than 1.93 eV above the valence-band top, or less than 0.53 eV below the conduction-band bottom, its energy is below zero, so it would form until it had pushed the Fermi level back.", "The size correction reaches 3.7 eV in the first supercell, so the energy at a charge of +5 and +4 is less sure. Its structure at a charge of +5 isn't described here, and may differ by bonds that are broken or made. HSE06 often makes so wide a gap too narrow, by a few tenths of an eV or, in the widest, by over 2 eV, so levels may lie further from one edge or both than is given, and one just inside the true gap may be missed. The edges' error also passes into the formation energies of charged states, and of those with a shallow or localised carrier.", "The chemical potentials rest on energies at 0 K in r²SCAN, by our DFT code, of the elements, the host and any competing phases, each relaxed within its symmetry and searched for lower magnetic states in small cells. Those phases were picked from lists of known and predicted crystals by earlier calculations and learned potentials' estimates, so one may have been missed. Unmeasured cells that seem to be only the host with a little of the guest weren't counted."], "on HSE06": ["Our DFT code then relaxed the perfect cell and nine of the defect's structures in HSE06, on the same lattice. The perfect cell's atoms moved by up to 0.01 Å, which gained 0.02 eV, and the defect's structures were given the same moves beforehand. The valence-band top and the gap of 6.64 eV are HSE06's by our DFT code for the crystal's own cell, whose atoms were relaxed likewise, but on a k-mesh and with its symmetry kept. That hardly changed the gap.", "At each structure's end our DFT code searched for a lower electronic state, with the net spin free. The atoms were held in that search, so it can miss a state that is lower only once they have moved. For the states that count it found none more than 0.03 eV lower.", "With r²SCAN, VASP also relaxed the states that are stable or nearly so in a larger supercell, of 132 atoms whose images lie 12.8 Å apart, and corrected them likewise. That changed their energies by −0.55 eV at +5, −0.40 eV at +4, −0.10 eV at +3, −0.07 eV at +2, +0.01 eV at +1, 0.00 eV at 0, 0.00 eV at −1, +0.01 eV at −2 and +0.01 eV at −3. HSE06 wasn't run in that cell, and its energies at those charges are given the same changes. A still larger cell might move a level by up to as much again, either way. Any other charge takes the change of the nearest one that was repeated.", "As the Fermi level rises through the gap, the defect's charge goes from +5 to +3, then +1, then −1, then −2, then −3. (+5/+3) lies 2.65 eV above the valence-band top and 3.99 eV below the conduction-band bottom. It takes more than one electron at once (negative U), and there the charge +4 lies 0.56 eV higher. (+3/+1) lies 3.41 eV above the valence-band top and 3.23 eV below the conduction-band bottom. It takes more than one electron at once (negative U), and there the charge +2 lies 0.16 eV higher. (+1/−1) lies 3.96 eV above the valence-band top and 2.68 eV below the conduction-band bottom. It takes more than one electron at once, but there the charge 0 lies 0.10 eV higher, so near that a negative U isn't shown. (−1/−2) lies 4.45 eV above the valence-band top and 2.19 eV below the conduction-band bottom. (−2/−3) lies 4.93 eV above the valence-band top and 1.71 eV below the conduction-band bottom.", "Counting from the valence-band top, the study from r²SCAN's energies, in the same gap, has (+5/+3) at 2.36 eV; (+3/+1) at 3.13 eV; (+1/−1) at 3.82 eV; (−1/−2) at 4.41 eV; (−2/−3) at 4.93 eV.", "At a charge of −3, it has 4 Y at 2.21 Å and 3 O at 2.85 to 2.88 Å, where F had 4 Y at 2.43 Å, 3 F at 2.59 Å and 3 O at 2.72 Å (of which 3 F are now 2.79 to 2.85 Å away). At a charge of −2, with one unpaired electron and 59% of the atoms' spin on one C, it has 4 Y at 2.26 to 2.32 Å, 1 F at 2.71 Å and 3 O at 2.78 to 2.88 Å, where F had 4 Y at 2.43 Å, 3 F at 2.59 Å and 3 O at 2.72 Å (of which 2 F are now 2.82 Å away). At a charge of −1, with two unpaired electrons and 63% of the atoms' spin on one C, it has 4 Y at 2.38 to 2.41 Å, 3 F at 2.67 to 2.74 Å and 3 O at 2.78 to 2.83 Å, where F had 4 Y at 2.43 Å, 3 F at 2.59 Å and 3 O at 2.72 Å. At a charge of +1, with two unpaired electrons and 54% of the atoms' spin on one C, it has 1 O at 1.36 Å, 2 Y at 2.39 Å and 2 F at 2.67 Å, where F had 4 Y at 2.43 Å, 3 F at 2.59 Å and 3 O at 2.72 Å (of which 2 Y are now 2.65 to 2.84 Å away, 2 O are now 2.96 Å away and 1 F is now 3.06 Å away), and lies 0.6 Å off the site, and one O atom has moved 0.8 Å towards the defect's site. At a charge of +3, it has 3 O at 1.31 to 2.72 Å, 2 Y at 2.52 to 2.56 Å and 1 F at 2.71 Å, where F had 4 Y at 2.43 Å, 3 F at 2.59 Å and 3 O at 2.72 Å (of which 2 Y are now 2.65 to 2.81 Å away and 2 F are now 2.94 to 3.00 Å away), and lies 0.4 Å off the site, and 2 O atoms have moved 1.0 to 1.3 Å towards the defect's site.", "The defect's own relaxation in HSE06 gained 0.05 eV at +5, 0.03 eV at +4, 0.03 eV at +3, 0.03 eV at +2, 0.02 eV at +1, 0.01 eV at 0, 0.00 eV at −1, 0.00 eV at −2 and 0.01 eV at −3.", "The following capture's numbers are only for information, and aren't settled, since one of its two states isn't counted as stable. At a charge of +2 the defect can capture an electron from the conduction-band bottom, which frees 3.39 eV. The atoms then move, by 2.6 amu^½ Å in mass-weighted distance, and give 1.42 eV to phonons, so the emission peaks at 1.97 eV. Of that relaxation, 0.47 eV is the correction for the cell's size, mostly for the ions' polarisation beyond it. The motion and its forces are only those within the cell. By the forces that set off that motion, the phonons' mean energy is 107 meV, and so the Huang–Rhys factor is 13. That makes the band 0.92 eV wide at half its height in the cold, and 0.93 eV at 300 K. The two states' parabolas cross 0.68 eV up, which is the classical barrier to capture without light. Any error in HSE06's gap passes into these energies. This capture is at the level (+2/+1), 3.25 eV above the valence-band top and 3.39 eV below the conduction-band bottom. That isn't among the levels above, since the state at a charge of +2 misses being stable by 0.16 eV where it comes nearest. In that state, with one unpaired electron and 53% of the atoms' spin on one C, it has 3 O at 1.24 to 2.83 Å, 2 Y at 2.46 Å and 2 F at 2.63 Å, where F had 4 Y at 2.43 Å, 3 F at 2.59 Å and 3 O at 2.72 Å (of which 2 Y are now 2.80 to 2.85 Å away and 1 F is now 3.01 Å away), and lies 0.6 Å off the site, and one O atom has moved 0.9 Å towards the defect's site.", "At a charge of +5 the correction for the cell's size is 3.5 eV. It takes the charge as a point, and hasn't been tested here at so high a charge, so what rests on that state is less sure than usual.", "HSE06 often makes so wide a gap too narrow, by a few tenths of an eV or, in the widest, by over 2 eV, so levels may lie further from one edge or both than is given, and one just inside the true gap may be missed.", "The search can miss holes that are trapped on separate anions, and the hybrid was given a further start for them only where its notes say so, on one choice of atoms. So a state with several holes may lie lower than any here, by some tenths of an eV or more, which would move or add levels on the valence band's side."], "on DD-RSH-CAM": ["Our DFT code then relaxed the perfect cell and nine of the defect's structures in DD-RSH-CAM, on the same lattice. The perfect cell's atoms moved by up to 0.01 Å, which gained 0.02 eV, and the defect's structures were given the same moves beforehand. The valence-band top and the gap of 8.52 eV are DD-RSH-CAM's by our DFT code for the crystal's own cell, whose atoms were relaxed likewise, but on a k-mesh and with its symmetry kept. That hardly changed the gap. DD-RSH-CAM's share of exact exchange falls from 100% at short range to 31% at long range, which is the inverse of the crystal's electronic permittivity, and is half way between at 0.3 Å.", "At each structure's end our DFT code searched for a lower electronic state, with the net spin free. The atoms were held in that search, so it can miss a state that is lower only once they have moved. For the states that count it found none more than 0.03 eV lower.", "With r²SCAN, VASP also relaxed the states that are stable or nearly so in a larger supercell, of 132 atoms whose images lie 12.8 Å apart, and corrected them likewise. That changed their energies by −0.55 eV at +5, −0.40 eV at +4, −0.10 eV at +3, −0.07 eV at +2, +0.01 eV at +1, 0.00 eV at 0, 0.00 eV at −1, +0.01 eV at −2 and +0.01 eV at −3. DD-RSH-CAM wasn't run in that cell, and its energies at those charges are given the same changes. A still larger cell might move a level by up to as much again, either way. Any other charge takes the change of the nearest one that was repeated.", "As the Fermi level rises through the gap, the defect's charge goes from +5 to +3, then +1, then −1, then −2, then −3. (+5/+3) lies 4.00 eV above the valence-band top and 4.52 eV below the conduction-band bottom. It takes more than one electron at once (negative U), and there the charge +4 lies 0.53 eV higher. (+3/+1) lies 4.70 eV above the valence-band top and 3.83 eV below the conduction-band bottom. It takes more than one electron at once (negative U), and there the charge +2 lies 0.24 eV higher. (+1/−1) lies 5.23 eV above the valence-band top and 3.30 eV below the conduction-band bottom. It takes more than one electron at once (negative U), and there the charge 0 lies 0.20 eV higher. (−1/−2) lies 5.79 eV above the valence-band top and 2.74 eV below the conduction-band bottom. (−2/−3) lies 6.27 eV above the valence-band top and 2.25 eV below the conduction-band bottom.", "Counting from the valence-band top, the study from r²SCAN's energies, in HSE06's gap of 6.6 eV, has (+5/+3) at 2.36 eV; (+3/+1) at 3.13 eV; (+1/−1) at 3.82 eV; (−1/−2) at 4.41 eV; (−2/−3) at 4.93 eV. That puts (+5/+3) 4.28 eV, (+3/+1) 3.51 eV, (+1/−1) 2.81 eV, (−1/−2) 2.23 eV and (−2/−3) 1.71 eV below HSE06's conduction-band bottom.", "At a charge of −3, it has 4 Y at 2.21 Å and 3 O at 2.86 to 2.89 Å, where F had 4 Y at 2.43 Å, 3 F at 2.59 Å and 3 O at 2.72 Å (of which 3 F are now 2.80 to 2.86 Å away). At a charge of −2, with one unpaired electron and 61% of the atoms' spin on one C, it has 4 Y at 2.27 to 2.33 Å, 1 F at 2.71 Å and 3 O at 2.79 to 2.88 Å, where F had 4 Y at 2.43 Å, 3 F at 2.59 Å and 3 O at 2.72 Å (of which 2 F are now 2.83 Å away). At a charge of −1, with two unpaired electrons and 65% of the atoms' spin on one C, it has 4 Y at 2.40 to 2.43 Å, 3 F at 2.68 to 2.74 Å and 3 O at 2.79 to 2.84 Å, where F had 4 Y at 2.43 Å, 3 F at 2.59 Å and 3 O at 2.72 Å. At a charge of +1, with two unpaired electrons and 54% of the atoms' spin on one C, it has 1 O at 1.33 Å, 3 Y at 2.41 to 2.62 Å and 2 F at 2.69 Å, where F had 4 Y at 2.43 Å, 3 F at 2.59 Å and 3 O at 2.72 Å (of which 1 Y is now 2.79 Å away, 2 O are now 2.95 Å away and 1 F is now 3.01 Å away), and lies 0.6 Å off the site, and one O atom has moved 0.9 Å towards the defect's site. At a charge of +3, it has 3 O at 1.28 to 2.74 Å, 2 Y at 2.53 to 2.56 Å and 1 F at 2.72 Å, where F had 4 Y at 2.43 Å, 3 F at 2.59 Å and 3 O at 2.72 Å (of which 2 Y are now 2.66 to 2.79 Å away and 2 F are now 2.94 to 3.01 Å away), and lies 0.4 Å off the site, and 2 O atoms have moved 1.1 to 1.3 Å towards the defect's site.", "The defect's own relaxation in DD-RSH-CAM gained 0.16 eV at +5, 0.10 eV at +4, 0.12 eV at +3, 0.10 eV at +2, 0.06 eV at +1, 0.03 eV at 0, 0.02 eV at −1, 0.02 eV at −2 and 0.02 eV at −3.", "The following capture's numbers are only for information, and aren't settled, since one of its two states isn't counted as stable. At a charge of +1 the defect can capture a hole from the valence-band top, which frees 4.45 eV. The atoms then move, by 2.6 amu^½ Å in mass-weighted distance, and give 1.68 eV to phonons, so the emission peaks at 2.78 eV. Of that relaxation, 0.48 eV is the correction for the cell's size, mostly for the ions' polarisation beyond it. The motion and its forces are only those within the cell. By the forces that set off that motion, the phonons' mean energy is 107 meV, and so the Huang–Rhys factor is 16. That makes the band 1.00 eV wide at half its height in the cold, and 1.01 eV at 300 K. The two states' parabolas cross 1.1 eV up, which is the classical barrier to capture without light. Any error in DD-RSH-CAM's gap passes into these energies. This capture is at the level (+2/+1), 4.45 eV above the valence-band top and 4.07 eV below the conduction-band bottom. That isn't among the levels above, since the state at a charge of +2 misses being stable by 0.24 eV where it comes nearest. In that state, with one unpaired electron and 54% of the atoms' spin on one C, it has 3 O at 1.21 to 2.85 Å, 2 Y at 2.48 Å and 2 F at 2.64 Å, where F had 4 Y at 2.43 Å, 3 F at 2.59 Å and 3 O at 2.72 Å (of which 2 Y are now 2.78 to 2.86 Å away and 1 F is now 3.00 Å away), and lies 0.6 Å off the site, and one O atom has moved 0.9 Å towards the defect's site.", "At a charge of +5 the correction for the cell's size is 3.5 eV. It takes the charge as a point, and hasn't been tested here at so high a charge, so what rests on that state is less sure than usual.", "In our tests on oxides of Zn, Cd or main-group metals, DD-RSH-CAM's gap was usually wider than the measured one, in nine of them by 0.7 eV on average. So this gap may be too wide, and levels may lie nearer one edge or both than is given.", "The search can miss holes that are trapped on separate anions, and the hybrid was given a further start for them only where its notes say so, on one choice of atoms. So a state with several holes may lie lower than any here, by some tenths of an eV or more, which would move or add levels on the valence band's side."]}, "run_times": ["HSE06 single point, with a search for lower states, in our DFT code, 2 runs (66 atoms): 251 to 301 s each on 8 vCPUs (AMD EPYC).", "HSE06 relaxation, with a search for lower states, in our DFT code, 10 runs (66 atoms): 174 to 2,406 s each on 8 vCPUs (AMD EPYC, Intel Xeon).", "HSE06 band edges of the host in our DFT code (6 atoms): 12 s on 16 vCPUs (AMD EPYC).", "HSE06 relaxation of the host's own cell in our DFT code (6 atoms): 43 s on 8 vCPUs (AMD EPYC).", "HSE06 band edges of the host in our DFT code (6 atoms): 22 s on 8 vCPUs (AMD EPYC).", "DD-RSH-CAM single point, with a search for lower states, in our DFT code, 2 runs (66 atoms): 415 to 538 s each on 8 vCPUs (AMD EPYC).", "DD-RSH-CAM relaxation, with a search for lower states, in our DFT code, 10 runs (66 atoms): 368 to 4,364 s each on 8 vCPUs (AMD EPYC, Intel Xeon).", "DD-RSH-CAM band edges of the host in our DFT code (6 atoms): 27 s on 16 vCPUs (AMD EPYC).", "DD-RSH-CAM relaxation of the host's own cell in our DFT code (6 atoms): 59 s on 8 vCPUs (AMD EPYC).", "DD-RSH-CAM band edges of the host in our DFT code (6 atoms): 104 s on 8 vCPUs (Intel Xeon).", "HSE06 single point of a reference in our DFT code, 2 runs (2 to 4 atoms): 5 to 24 s each on 8 vCPUs (AMD EPYC).", "r²SCAN single point, with a search for lower states, in our DFT code, 7 runs (66 atoms): 31 to 421 s each on 8 vCPUs (AMD EPYC, Intel Xeon).", "r²SCAN single point of a reference in our DFT code, 2 runs (2 to 4 atoms): 4 to 5 s each on 8 vCPUs (AMD EPYC).", "G₀W₀ of the host in our DFT code (6 atoms): 42 s on 16 vCPUs (AMD EPYC).", "G₀W₀ of a doped supercell in our DFT code, 3 runs (66 atoms): 127 to 297 s each on 16 vCPUs (Intel Xeon)."]}